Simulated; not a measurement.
{"formula": "BaIrO3", "space_group": "C2/m", "property": "vacancy", "of": {"defect": "Ba vacancy", "site": ["Ba", "4i", 0.1342, 0, 0.4265], "charge": 0}, "method": {"name": "r²SCAN supercell, relaxed in a fixed cell", "program": "dft", "known_error": "In 25 pure metals the vacancy's energy was 0.3 eV from the measured one on average and up to 1.1 eV off; no alloy or metallic compound was checked, and of magnetic compounds only two oxides, whose O vacancies were 0.3 and 0.9 eV too high."}, "notes": ["It is in an antiferromagnetic supercell of 90 atoms that repeats every 10.0 Å.", "In the compound the chemical potential of Ba is at most its element's, and wherever it is lower, the vacancy costs less by as much.", "An element's sites are numbered in the order in which the structure lists them.", "The values leave out spin–orbit coupling.", "The remaining notes are on the crystal's structure and ground state.", "A real form can lie above another if it is made at high pressure or temperature. DFT can also misrank two forms, as r²SCAN puts rutile above anatase, and hcp Co above bcc.", "Without a U, r²SCAN can turn an insulating oxide or halide with moments into a metal.", "r²SCAN can give a metal moments that are too large, or that the real one lacks, and can choose the wrong order."], "caution": "The crystal's structure or ground state is in some doubt; see the notes after the results.", "values": {"formation_energy_with_its_atom_put_in_its_element_eV": 6.49, "the_same_with_no_atom_moved_eV": 7.2, "element_as": "bcc Ba (space group Im-3m)", "change_of_net_moment_muB": 0.3}, "structure": {"cell": {"a": 10.096, "b": 5.751, "c": 14.898, "beta": 103.36}, "sites": [["Ba", "4i", 0.1342, 0, 0.4265], ["Ba", "4i", 0.2709, 0, 0.7482], ["Ba", "4i", 0.3523, 0, 0.0763], ["Ir", "2a", 0, 0, 0], ["Ir", "2d", 0, 0.5, 0.5], ["Ir", "4i", 0.036, 0, 0.1742], ["Ir", "4i", 0.422, 0, 0.3257], ["O", "4i", 0.1428, 0, 0.9242], ["O", "4i", 0.2139, 0, 0.2705], ["O", "4i", 0.3856, 0, 0.5962], ["O", "8j", 0.0476, 0.2512, 0.762], ["O", "8j", 0.1024, 0.2313, 0.0938], ["O", "8j", 0.1141, 0.2602, 0.5837]], "relaxed_in": "r²SCAN", "starting_structure": "a measured one from the Crystallography Open Database"}, "ground_state": {"method": "r²SCAN", "program": "dft", "energy_above_hull_meV_per_atom": 11, "magnetic_order": "antiferromagnetic", "kind_of_order_is_decided_in_this_method": false}, "notes_on_the_results": {"notes": ["Of the sites that DFT relaxed, the cheapest is Ba1.", "Relaxing moves the nearest atoms: 10 O by 0.06 to 0.21 Å outwards.", "A learned potential (PET-OMat) gave DFT its first guesses, and found no other low minimum by pushing the atoms around this vacancy. Also relaxed: Ba3, 0.04 eV higher (its largest move is O's 0.35 Å); Ba2, 0.29 eV higher (its largest move is O's 0.25 Å). Part of that comparison is only on the relaxation's coarser k-points.", "The remaining notes are on the crystal's structure and ground state.", "The crystal lies 11 meV per atom above another structure of this formula, one from our own calculations in space group Pnma.", "The magnetic order is undecided, since the lowest states are too close to rank with confidence."]}, "run_times": {"this_property": ["The learned potential PET-OMat, relaxations of a supercell with a vacancy (89 atoms, 3 defect positions): 3.9 min on 16 vCPUs (AMD EPYC).", "r²SCAN relaxation in a fixed cell, 5 runs (12 k-points, spin-polarised): from 2.1 min (89 atoms, 5 steps) to 2.5 min (89 atoms, 8 steps) on 16 vCPUs (AMD EPYC), summing to 12 min.", "r²SCAN single point (30 atoms, 405 k-points, spin-polarised): 9 s on one H100 GPU.", "r²SCAN single point (30 atoms, 36 k-points, spin-polarised): 55 s on 4 vCPUs (Intel Xeon 6975P-C).", "r²SCAN single point, 3 runs (89 atoms, 12 k-points, spin-polarised): 1.7 to 2.0 min each on 16 vCPUs (AMD EPYC), summing to 5.8 min.", "r²SCAN single point, 2 runs (89 atoms, 135 k-points, spin-polarised): 6.5 to 7.4 min each on 32 vCPUs (AMD EPYC).", "Together these used 13 vCPU-hours and 9 s of an H100.", "Its runs, timed or not, include those on the perfect crystal, but not any shared ones behind its element's energy."]}}